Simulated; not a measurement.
{"material": "amorphous LaAlO₃", "defect": "Nb in place of Al", "method": "These results are calculated by density functional theory, in the hybrid HSE06 unless a key names another functional. The film is modelled by 6 periodic cells, with no surface, which were chosen from 8 for a low energy and a wide gap. First the learned potential PET-MAD-S 1.6 quenched them from the melt at about 60 K/ps, with springs to keep hot anions from pairing. r²SCAN then aged each by keeping whichever of over 100 local disturbances lowered it, and r²SCAN+rVV10 relaxed it to zero stress. Plain r²SCAN then relaxed its atoms once more. Each site is a random Al atom of a cell. The film only relaxes about the defect, and isn't melted or annealed with it, so an impurity that was there during growth may be bonded otherwise. Our plane-wave PAW DFT code relaxed each charge at fixed volume and spin, first in r²SCAN (500 eV) from distorted starts and from the neighbouring charges' structures, and then in HSE06 (450 eV) from the best of those, at the k-point (¼, ¼, ¼), with Γ too for the band edges. Spin–orbit coupling and zero-point motion are left out. Charged cells have Kumagai and Oba's correction, and vertical levels that of Gake et al., both in our own code, with the film's dielectric constants from perturbation theory in r²SCAN, at Γ in one to three of its cells.", "known_error": "In our tests, mostly on vacancies, H and main-group guests in oxides and nitrides, a site's thermodynamic level in HSE06 moved by 0.05 eV in VASP at the same structures (root mean square), by 0.2 in a cell four times as large, and by 0.2 with 60% more starts, which moved a mean of six sites by 0.1. Most hardly moved, and a few by 1 eV or more. Those starts moved HSE06's vertical levels by 0.4 eV, and formation energies in both HSE06 and r²SCAN by 0.2, apart from two sites in Si₃N₄. Where we compared them, HSE06's gaps of such cells lay from about 1.5 eV under measured ones (SiO₂ and AlN) to about 1 over (Nb₂O₅), so whether a level near an edge is in a real film's gap isn't settled.", "check_against_measurements": "In HSE06, eleven vertical levels in amorphous oxides were 0.9 eV from measured absorption, photoemission and detrapping energies (root mean square), which misses our bar of 0.6, though an absorption also has the attraction that these leave out. The error in a change was 1.2 eV, against 2.1 for predicting none. HSE06's thermodynamic levels in two silicate glasses failed against redox potentials in melts: under 80% of pairs were in order, and changes were worse than predicting none. A melt compensates each charge and these cells don't, and the errors follow the defect's charge, by about 1 eV for each unit.", "definitions": "A level is the Fermi level at which two relaxed charges are equal in energy, whatever barrier lies between them. A vertical level keeps the atoms of its first charge, and has no attraction between electron and hole. Each method's edges are its own highest filled and lowest empty levels of the same cell with nothing added. They can be tail states, and they and the film's own traps can lie on the miscoordinated atoms that a fast quench leaves. U is the level at which a charge gains an electron less that at which it loses one. It is given only at sites where every carrier is on or beside the defect, and the spin on the Nb changes in both steps with no bond between anions made or broken, so its mean needn't be the difference of the mean levels. A carrier counts as spread if under about half of it lies in a sphere of 15 atoms' volume. So small a cell can't hold a shallow, hydrogen-like state. A state with no unpaired electron is spin-restricted. Each method has its own state of each charge, which is the lowest that it found, except that one with a spread carrier has to be 0.7 eV lower to count, and one with a carrier trapped elsewhere 0.5 eV. Charges that weren't tried can be lower, as the film itself can trap further carriers. A bond is any contact within 0.45 Å of the covalent radii's sum that no third atom bridges at over 80°. Formation energies have the Fermi level at the method's own valence edge, and exchange atoms with bcc Nb and fcc Al. They leave out what the glass itself gained, where undoing the defect shows a gain. If the Nb held all the change, its formal valence would be the charge plus 3. An atom's spin or share is that in its Voronoi cell.", "charges_tried": ["+2", "+1", "0", "−1"], "site": "4 of 6", "place_angstrom": [9.24, 3.97, 4.76], "bonds_of_the_Al_that_was_there_in_r2scan": "O at 1.75, O at 1.75, O at 1.77, O at 1.78 Å", "the_host_cells_atoms_by_number_of_bonds_in_r2scan": {"Al": {"4": 18, "5": 3}, "La": {"5": 1, "6": 6, "7": 10, "8": 4}, "O": {"3": 24, "4": 37, "5": 2}}, "structure_before_relaxing_made_from_the_r2scan_host": {"lattice_angstrom": [[11.902, 0.351, 0.035], [0.346, 11.219, -0.423], [0.026, -0.409, 11.36]], "positions_angstrom": {"Al1": [9.3, 8.89, 8.03], "Al2": [11.75, 7.16, 7.25], "Al3": [11.86, 4.49, 6.2], "Al4": [4.35, 1.67, 6.8], "Al5": [8.43, 8.56, 0.82], "Al6": [2.98, 4.96, 9.39], "Al7": [7.0, 9.37, 9.69], "Al8": [3.85, 4.18, 2.3], "Al9": [6.9, 2.57, 5.66], "Al10": [3.5, 7.81, 3.26], "Al11": [11.81, 8.93, 9.89], "Al12": [4.44, 10.61, 8.64], "Al13": [4.52, 2.49, 10.44], "Al14": [7.47, 3.2, 0.11], "Al15": [6.92, 3.77, 2.6], "Al16": [11.14, 1.96, 3.05], "Al17": [2.06, 10.48, 10.51], "Al18": [3.44, 1.39, 0.8], "Al19": [4.9, 1.44, 3.65], "Al20": [9.99, 2.93, 9.36], "La21": [5.13, 9.78, 1.43], "La22": [1.77, 1.89, 4.65], "La23": [2.36, 7.33, 0.39], "La24": [8.06, 5.72, 7.54], "La25": [3.8, 4.68, 5.91], "La26": [9.76, 8.42, 4.97], "La27": [6.03, 10.13, 5.41], "La28": [9.62, 0.05, 11.1], "La29": [11.67, 9.86, 2.2], "La30": [1.97, 9.15, 6.77], "La31": [8.18, 0.57, 3.15], "La32": [9.5, 5.98, 2.02], "La33": [11.05, 5.88, 10.09], "La34": [6.25, 5.96, 11.46], "La35": [5.01, 7.25, 8.21], "La36": [10.38, 0.74, 6.16], "La37": [7.34, 1.38, 8.5], "La38": [1.22, 1.65, 8.37], "La39": [0.93, 6.02, 3.69], "La40": [6.2, 6.78, 4.0], "La41": [1.05, 3.59, 0.58], "O42": [6.67, 6.02, 9.24], "O43": [5.27, 9.36, 9.53], "O44": [6.36, 11.12, 3.05], "O45": [8.87, 2.27, 10.58], "O46": [7.46, 8.31, 5.11], "O47": [4.96, 0.54, 7.99], "O48": [7.23, 2.28, 1.58], "O49": [0.37, 2.91, 2.79], "O50": [3.19, 5.73, 7.82], "O51": [6.2, 2.88, 10.28], "O52": [7.64, 4.69, 0.99], "O53": [12.26, 10.57, 10.26], "O54": [4.11, 6.01, 10.33], "O55": [9.74, 10.0, 6.77], "O56": [2.66, 10.66, 8.82], "O57": [8.08, 4.72, 3.63], "O58": [3.86, 3.14, 0.79], "O59": [9.28, 10.05, 1.13], "O60": [11.23, 5.34, 0.81], "O61": [9.39, 4.5, 8.97], "O62": [1.52, 5.15, 10.35], "O63": [2.8, 2.41, 6.84], "O64": [12.05, 8.43, -0.02], "O65": [2.43, 5.17, 1.93], "O66": [9.97, 7.36, 7.38], "O67": [11.64, 3.03, 9.91], "O68": [3.3, 3.22, 9.47], "O69": [9.7, 1.56, 8.29], "O70": [3.51, 6.43, 4.32], "O71": [8.2, 3.64, 6.13], "O72": [6.38, 2.58, 3.97], "O73": [10.9, 7.7, 3.02], "O74": [7.8, 10.93, 9.62], "O75": [3.91, 0.74, 2.31], "O76": [11.94, 5.48, 7.62], "O77": [9.17, 7.18, 0.04], "O78": [2.93, 9.75, 0.13], "O79": [1.45, 4.36, 5.23], "O80": [5.48, 4.82, 2.44], "O81": [4.25, 0.88, 5.23], "O82": [11.83, 2.78, 6.47], "O83": [4.68, 8.94, 3.89], "O84": [0.63, 7.84, 8.44], "O85": [10.08, 10.42, 3.91], "O86": [5.85, 6.05, 6.28], "O87": [10.1, 9.11, 9.56], "O88": [4.31, 0.71, 10.6], "O89": [1.86, 8.15, 2.77], "O90": [4.45, 7.54, 1.73], "O91": [7.6, 8.51, 8.27], "O92": [3.75, 3.02, 3.64], "O93": [6.97, 8.97, -0.08], "O94": [0.71, -0.14, 6.87], "O95": [4.27, 9.36, 7.08], "O96": [5.56, 2.94, 6.74], "O97": [7.63, 7.64, 2.16], "O98": [1.78, 1.26, 0.33], "O99": [10.35, 1.06, 1.81], "O100": [12.06, 0.73, 3.94], "O101": [12.3, 7.82, 5.73], "O102": [7.41, 0.93, 6.06], "O103": [10.54, 5.09, 5.1], "O104": [9.74, 2.4, 4.11], "Nb105": [9.24, 3.97, 4.76]}}, "gap_in_hse06_ev": 5.37, "gap_in_r2scan_ev": 4.31, "levels": [{"charges": "+2/+1", "above_valence_edge_in_hse06_ev": 3.41, "below_conduction_edge_in_hse06_ev": 1.97, "above_valence_edge_in_r2scan_ev": 2.72}, {"charges": "+1/0", "above_valence_edge_in_hse06_ev": 4.04, "below_conduction_edge_in_hse06_ev": 1.33, "above_valence_edge_in_r2scan_ev": 3.31}, {"charges": "0/−1", "above_valence_edge_in_hse06_ev": 4.64, "below_conduction_edge_in_hse06_ev": 0.74, "above_valence_edge_in_r2scan_ev": 3.81}], "vertical_levels": [{"from_charge": "+2", "to_charge": "+1", "above_valence_edge_in_hse06_ev": 4.81, "below_conduction_edge_in_hse06_ev": 0.56}, {"from_charge": "+1", "to_charge": "+2", "above_valence_edge_in_hse06_ev": 1.88, "below_conduction_edge_in_hse06_ev": 3.49}, {"from_charge": "+1", "to_charge": "0", "above_valence_edge_in_hse06_ev": 5.2, "below_conduction_edge_in_hse06_ev": 0.17}, {"from_charge": "0", "to_charge": "+1", "above_valence_edge_in_hse06_ev": 2.78, "below_conduction_edge_in_hse06_ev": 2.6}, {"from_charge": "−1", "to_charge": "0", "above_valence_edge_in_hse06_ev": 3.19, "below_conduction_edge_in_hse06_ev": 2.18}], "u_by_charge_in_hse06_ev": {"+1": 0.64, "0": 0.59}, "states_in_hse06": [{"charge": "+2", "unpaired_electrons": 0, "lowest_of_the_charges_tried_at_fermi_levels": "below 3.41 eV", "formation_energy_in_r2scan_ev": -2.15, "correction_included_in_hse06_ev": 0.65, "bonds_of_the_added_Nb": "O at 1.91, O at 1.94, O at 1.96, O at 1.97, O at 2.04, O at 2.12 Å", "other_minima": [{"uncorrected_energy_over_this_in_hse06_ev": 0.12, "unpaired_electrons": 0}], "unpaired_electrons_tried_in_either_method": [0], "starts": {"HSE06": 2, "r²SCAN": 7}, "largest_force_ev_per_angstrom": 0.043, "relaxed_positions_of_atoms_that_moved_over_0.15_angstrom": {"Al3": [11.88, 4.68, 6.23], "Al16": [10.86, 1.96, 3.05], "La22": [1.78, 1.85, 4.82], "La30": [1.95, 9.32, 6.74], "La31": [8.11, 0.39, 3.09], "La32": [9.56, 5.87, 1.92], "La38": [1.42, 1.61, 8.57], "La41": [1.15, 3.75, 0.36], "O49": [-1.01, 3.38, 3.11], "O57": [8.19, 4.61, 3.64], "O60": [11.22, 5.27, 0.59], "O67": [11.68, 2.99, 9.76], "O68": [3.23, 3.23, 9.61], "O76": [12.08, 5.62, 7.64], "O82": [11.14, 3.11, 6.03], "O84": [0.69, 8.01, 8.4], "O94": [0.81, 0.19, 6.76], "O100": [12.16, 1.03, 3.7], "O103": [10.52, 5.5, 5.24], "O104": [9.48, 1.98, 4.27], "Nb105": [9.63, 3.88, 4.75]}}, {"charge": "+1", "unpaired_electrons": 1, "carriers": "on or beside the defect", "lowest_of_the_charges_tried_at_fermi_levels": "above 3.41 eV and below 4.04 eV", "formation_energy_in_r2scan_ev": 0.57, "correction_included_in_hse06_ev": 0.23, "bonds_of_the_added_Nb": "O at 1.90, O at 1.92, O at 1.96, O at 2.09, O at 2.20 Å", "atoms_with_most_spin": [{"atom": "Nb105", "spin": 0.73}], "unpaired_electrons_tried_in_either_method": [1], "starts": {"HSE06": 1, "r²SCAN": 9}, "largest_force_ev_per_angstrom": 0.043, "relaxed_positions_of_atoms_that_moved_over_0.15_angstrom": {"Al3": [11.94, 4.67, 6.21], "Al12": [4.52, 10.86, 8.93], "Al16": [11.2, 1.8, 2.99], "La30": [1.96, 9.3, 6.73], "La38": [1.36, 1.64, 8.57], "O43": [5.31, 9.39, 9.29], "O70": [3.61, 6.33, 4.21], "O82": [11.28, 3.07, 6.01], "O83": [4.77, 8.87, 3.75], "O88": [4.39, 0.77, 10.74], "O94": [0.76, 0.17, 6.88], "O95": [4.14, 9.03, 6.67], "O99": [10.45, 0.88, 1.76], "O103": [10.66, 5.47, 5.12], "O104": [9.72, 2.18, 4.0], "Nb105": [9.62, 3.89, 4.82]}}, {"charge": "0", "unpaired_electrons": 2, "carriers": "on or beside the defect", "lowest_of_the_charges_tried_at_fermi_levels": "above 4.04 eV and below 4.64 eV", "formation_energy_in_r2scan_ev": 3.88, "bonds_of_the_added_Nb": "O at 1.99, O at 2.00, O at 2.02, O at 2.22, O at 2.28 Å", "atoms_with_most_spin": [{"atom": "Nb105", "spin": 1.45}], "other_minima": [{"uncorrected_energy_over_this_in_hse06_ev": 0.18, "unpaired_electrons": 2}, {"uncorrected_energy_over_this_in_hse06_ev": 0.37, "unpaired_electrons": 0}], "unpaired_electrons_tried_in_either_method": [0, 2], "starts": {"HSE06": 3, "r²SCAN": 14}, "largest_force_ev_per_angstrom": 0.037, "relaxed_positions_of_atoms_that_moved_over_0.15_angstrom": {"Al3": [11.95, 4.69, 6.2], "Al16": [11.17, 1.79, 3.03], "La30": [1.93, 9.31, 6.76], "La38": [1.37, 1.63, 8.57], "O69": [9.62, 1.66, 8.19], "O71": [8.06, 3.78, 6.14], "O82": [11.39, 3.05, 6.02], "O94": [0.71, 0.11, 6.93], "O99": [10.45, 0.89, 1.76], "O101": [12.39, 7.94, 5.77], "O103": [10.79, 5.54, 5.06], "O104": [9.72, 2.12, 4.03], "Nb105": [9.6, 3.91, 4.9]}}, {"charge": "−1", "unpaired_electrons": 1, "carriers": "on or beside the defect", "lowest_of_the_charges_tried_at_fermi_levels": "above 4.64 eV", "formation_energy_in_r2scan_ev": 7.69, "correction_included_in_hse06_ev": -0.06, "bonds_of_the_added_Nb": "O at 1.91, O at 2.04, O at 2.04, O at 2.08 Å", "atoms_with_most_spin": [{"atom": "Nb105", "spin": 1.12}, {"atom": "La26", "spin": -0.14, "from_the_added_atom_angstrom": 4.1, "bonds": "O at 2.29, O at 2.33, O at 2.38, O at 2.42, O at 2.65, O at 2.83 Å"}, {"atom": "La32", "spin": 0.1, "from_the_added_atom_angstrom": 3.2, "bonds": "O at 2.23, O at 2.34, O at 2.48, O at 2.49, O at 2.51, O at 2.52 Å"}], "other_minima": [{"uncorrected_energy_over_this_in_hse06_ev": -0.26, "unpaired_electrons": 3, "carriers": "some trapped elsewhere in the film"}, {"uncorrected_energy_over_this_in_hse06_ev": 0.16, "unpaired_electrons": 1}], "unpaired_electrons_tried_in_either_method": [1, 3], "starts": {"HSE06": 3, "r²SCAN": 12}, "largest_force_ev_per_angstrom": 0.029, "relaxed_positions_of_atoms_that_moved_over_0.15_angstrom": {"Al3": [12.15, 4.53, 6.34], "La40": [6.36, 6.73, 4.06], "O46": [7.45, 8.48, 4.99], "O57": [7.86, 4.75, 3.53], "O60": [11.11, 5.24, 0.73], "O69": [9.64, 1.67, 8.14], "O71": [8.02, 3.79, 6.08], "O76": [12.12, 5.54, 7.74], "O79": [1.66, 4.35, 5.27], "O103": [11.01, 5.31, 5.21], "Nb105": [9.46, 4.32, 4.73]}}]}